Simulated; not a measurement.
{"material": "amorphous Al₀.₅In₀.₅O₁.₀₉N₀.₂₇ on GaN", "family": "amorphous insulators on GaN and silicon carbide", "design": {"channel": "GaN", "host": "In", "guest": "Al", "share": 0.5, "nitrogen": 0.2}, "what": "one periodic stack of amorphous Al₀.₅In₀.₅O₁.₀₉N₀.₂₇ and GaN(0001), with two interfaces", "formula": "Al27Ga120In27H18N136O66", "method": "Quenched from the melt with the learned potential PET-MAD, and partly relaxed in r²SCAN with the channel's inner planes held. The barriers use this stack's line-up, HSE06 edges for the channel, and dielectric-dependent PBE0 edges for the vibrating glass. The channel is two mirrored halves, whose backs are capped with hydrogen and face each other across a gap.", "check_against_measurements": {"summary": "Barriers for holes were compared with 18 photoemission values from three groups, mostly of simple oxides on GaN. A change of insulator within one group's values was 0.63 eV off, against 1.03 eV for predicting no change, but among the metal oxides alone it was hardly better than predicting no change. Barriers for electrons failed the same check (1.6 eV off, no better than no change), and oxynitrides, the interface's own dipole and the other properties are unchecked.", "properties": {"barrier for holes": {"bar": "missed, with an error in a change of 0.63 eV, where 0.5 was allowed and predicting no change gives 1.03", "least_change_taken_as_resolved": "0.65 eV"}}, "failed": {"barrier for electrons": "an error in a change of 1.63 eV, against a bar of 0.50 and 1.60 for predicting no change"}}, "known_limit": "Against 12 measured cases on GaN and SiC, ten of this method's conduction edges were within about 0.8 eV, as often high as low. MgO's was about 3 eV too low, and that of an oxide of Al and Ti 1.5 eV too high. So a change in the barrier for electrons between insulators was no better than predicting none.", "caveats": ["By our own rule, a cell is partly crystallised if its cations' strongest Bragg peak is over half a perfect crystal's. Glassy ones have 0.15 to 0.4 of it, and some lie between.", "The hybrid's gaps of these glasses can miss those of real films by about 2 eV either way. Silica's is 9.9 eV against a measured 8.9 (Afanas'ev and Stesmans, 2000), and MgO's barriers on GaN are 2.3 eV for holes and 0.1 for electrons, against a measured 1.2 and 2.8 (Supardan and colleagues, 2019)."], "against_photoemission": "This very pair wasn't compared. In the check's Al₂O₃ on GaN, the insulator's conduction edge over the channel's valence edge is 0.13 eV above the median of 3 series of measurements (whose values span 0.8 eV), and the barrier for holes is within 0.1 eV of the median of 2 series of measurements (whose values span 0.8 eV). In the check's Al₀.₆₄Ti₀.₃₆O₁.₆₈ on GaN, the insulator's conduction edge over the channel's valence edge is 1.55 eV above one group's measured value, and the barrier for holes is 0.66 eV above one group's measured value. Nitrogen moves the valence edge, and this design may miss by another amount.", "quench_ps": 13.8, "partly_crystallised": false, "strongest_bragg_peak_of_the_cations": 0.188, "barriers_ev": {"electrons": -0.638, "holes": 0.558}, "r2scan_gap_at_one_k_point_ev": 0.507, "largest_force_left_ev_angstrom": 0.074, "structure_from_learned_potential": {"lattice_angstrom": [[9.567, 5.524, 0.0], [-9.567, 5.524, 0.0], [0.0, 0.0, 46.949]], "sites_fractional": [["Ga", 0.9976, 0.4981, 0.5985], ["Ga", 0.1695, 0.8356, 0.5953], ["Ga", 0.0049, 0.9997, 0.5958], ["Ga", 0.167, 0.3353, 0.5955], ["Ga", 0.3351, 0.6668, 0.5968], ["Ga", 0.3365, 0.1725, 0.5971], ["Ga", 0.5004, 0.5032, 0.5976], ["Ga", 0.6695, 0.8388, 0.6019], ["Ga", 0.5042, 0.0032, 0.5968], ["Ga", 0.6698, 0.336, 0.5948], ["Ga", 0.8347, 0.6658, 0.5985], ["Ga", 0.8378, 0.1659, 0.5969], ["N", 0.165, 0.6647, 0.5845], ["N", 0.3361, 0.005, 0.583], ["N", 0.1684, 0.1687, 0.5835], ["N", 0.3337, 0.5012, 0.5833], ["N", 0.5045, 0.8347, 0.5846], ["N", 0.502, 0.3377, 0.5833], ["N", 0.6687, 0.6716, 0.5859], ["N", 0.8357, 0.9983, 0.5845], ["N", 0.6728, 0.1682, 0.5836], ["N", 0.8365, 0.5027, 0.5836], ["N", 0.0002, 0.8314, 0.5838], ["N", 0.0005, 0.3345, 0.5837], ["Ga", 0.1662, 0.6658, 0.5424], ["Ga", 0.3341, 0.001, 0.5418], ["Ga", 0.1671, 0.1667, 0.5418], ["Ga", 0.3338, 0.5005, 0.5418], ["Ga", 0.5015, 0.8336, 0.5428], ["Ga", 0.4998, 0.334, 0.5419], ["Ga", 0.667, 0.6682, 0.5434], ["Ga", 0.8325, 0.9988, 0.5426], ["Ga", 0.6674, 0.1664, 0.5419], ["Ga", 0.8344, 0.5011, 0.5421], ["Ga", 0.9995, 0.8324, 0.542], ["Ga", 0.9996, 0.3336, 0.542], ["N", 0.0, 0.5, 0.5287], ["N", 0.1667, 0.8333, 0.5287], ["N", 0.0, 0.0, 0.5287], ["N", 0.1667, 0.3333, 0.5287], ["N", 0.3333, 0.6667, 0.5287], ["N", 0.3333, 0.1667, 0.5287], ["N", 0.5, 0.5, 0.5287], ["N", 0.6667, 0.8333, 0.5287], ["N", 0.5, 0.0, 0.5287], ["N", 0.6667, 0.3333, 0.5287], ["N", 0.8333, 0.6667, 0.5287], ["N", 0.8333, 0.1667, 0.5287], ["Ga", 0.0, 0.5, 0.487], ["Ga", 0.1667, 0.8333, 0.487], ["Ga", 0.0, 0.0, 0.487], ["Ga", 0.1667, 0.3333, 0.487], ["Ga", 0.3333, 0.6667, 0.487], ["Ga", 0.3333, 0.1667, 0.487], ["Ga", 0.5, 0.5, 0.487], ["Ga", 0.6667, 0.8333, 0.487], ["Ga", 0.5, 0.0, 0.487], ["Ga", 0.6667, 0.3333, 0.487], ["Ga", 0.8333, 0.6667, 0.487], ["Ga", 0.8333, 0.1667, 0.487], ["N", 0.1667, 0.6667, 0.4733], ["N", 0.3333, 1.0, 0.4733], ["N", 0.1667, 0.1667, 0.4733], ["N", 0.3333, 0.5, 0.4733], ["N", 0.5, 0.8333, 0.4733], ["N", 0.5, 0.3333, 0.4733], ["N", 0.6667, 0.6667, 0.4733], ["N", 0.8333, 1.0, 0.4733], ["N", 0.6667, 0.1667, 0.4733], ["N", 0.8333, 0.5, 0.4733], ["N", 0.0, 0.8333, 0.4733], ["N", 1.0, 0.3333, 0.4733], ["Ga", 0.1667, 0.6667, 0.4317], ["Ga", 0.3333, 1.0, 0.4317], ["Ga", 0.1667, 0.1667, 0.4317], ["Ga", 0.3333, 0.5, 0.4317], ["Ga", 0.5, 0.8333, 0.4317], ["Ga", 0.5, 0.3333, 0.4317], ["Ga", 0.6667, 0.6667, 0.4317], ["Ga", 0.8333, 1.0, 0.4317], ["Ga", 0.6667, 0.1667, 0.4317], ["Ga", 0.8333, 0.5, 0.4317], ["Ga", 0.0, 0.8333, 0.4317], ["Ga", 1.0, 0.3333, 0.4317], ["N", 0.0, 0.5, 0.418], ["N", 0.1667, 0.8333, 0.418], ["N", 0.0, 0.0, 0.418], ["N", 0.1667, 0.3333, 0.418], ["N", 0.3333, 0.6667, 0.418], ["N", 0.3333, 0.1667, 0.418], ["N", 0.5, 0.5, 0.418], ["N", 0.6667, 0.8333, 0.418], ["N", 0.5, 0.0, 0.418], ["N", 0.6667, 0.3333, 0.418], ["N", 0.8333, 0.6667, 0.418], ["N", 0.8333, 0.1667, 0.418], ["Ga", 0.0, 0.5, 0.3763], ["Ga", 0.1667, 0.8333, 0.3763], ["Ga", 0.0, 0.0, 0.3763], ["Ga", 0.1667, 0.3333, 0.3763], ["Ga", 0.3333, 0.6667, 0.3763], ["Ga", 0.3333, 0.1667, 0.3763], ["Ga", 0.5, 0.5, 0.3763], ["Ga", 0.6667, 0.8333, 0.3763], ["Ga", 0.5, 0.0, 0.3763], ["Ga", 0.6667, 0.3333, 0.3763], ["Ga", 0.8333, 0.6667, 0.3763], ["Ga", 0.8333, 0.1667, 0.3763], ["N", 0.1667, 0.6667, 0.3627], ["N", 0.3333, 1.0, 0.3627], ["N", 0.1667, 0.1667, 0.3627], ["N", 0.3333, 0.5, 0.3627], ["N", 0.5, 0.8333, 0.3627], ["N", 0.5, 0.3333, 0.3627], ["N", 0.6667, 0.6667, 0.3627], ["N", 0.8333, 1.0, 0.3627], ["N", 0.6667, 0.1667, 0.3627], ["N", 0.8333, 0.5, 0.3627], ["N", 0.0, 0.8333, 0.3627], ["N", 1.0, 0.3333, 0.3627], ["H", 0.3333, 1.0, 0.341], ["H", 0.1667, 0.1667, 0.341], ["H", 0.3333, 0.5, 0.341], ["H", 0.5, 0.8333, 0.341], ["H", 0.6667, 0.6667, 0.341], ["H", 0.6667, 0.1667, 0.341], ["H", 0.8333, 0.5, 0.341], ["H", 0.0, 0.8333, 0.341], ["H", 1.0, 0.3333, 0.341], ["Ga", 0.0015, 0.4932, 0.0025], ["Ga", 0.1677, 0.8262, 0.0021], ["Ga", 0.0059, 0.0002, 0.0005], ["Ga", 0.176, 0.3337, 0.9975], ["Ga", 0.335, 0.6627, 0.9983], ["Ga", 0.3374, 0.1593, 0.9963], ["Ga", 0.5033, 0.4951, 0.0], ["Ga", 0.6694, 0.8277, 0.0016], ["Ga", 0.5035, 0.9969, 0.0002], ["Ga", 0.6686, 0.326, 0.9996], ["Ga", 0.8364, 0.6637, 0.0027], ["Ga", 0.8358, 0.1617, 0.0007], ["N", 0.1675, 0.6608, 0.0143], ["N", 0.3344, 0.9948, 0.0133], ["N", 0.175, 0.1675, 0.0125], ["N", 0.3387, 0.4986, 0.0133], ["N", 0.5017, 0.8288, 0.0131], ["N", 0.5011, 0.3257, 0.0123], ["N", 0.6689, 0.6615, 0.0145], ["N", 0.837, 0.9962, 0.0136], ["N", 0.6702, 0.1628, 0.0147], ["N", 0.8331, 0.4943, 0.0142], ["N", 0.0023, 0.8317, 0.0145], ["N", 0.0064, 0.3286, 0.0132], ["Ga", 0.1674, 0.6661, 0.0557], ["Ga", 0.3338, 0.0005, 0.055], ["Ga", 0.169, 0.168, 0.0543], ["Ga", 0.3337, 0.4998, 0.0547], ["Ga", 0.4995, 0.8326, 0.0549], ["Ga", 0.4997, 0.3316, 0.0544], ["Ga", 0.6662, 0.6656, 0.0558], ["Ga", 0.8341, 0.9997, 0.0554], ["Ga", 0.667, 0.1663, 0.0555], ["Ga", 0.8326, 0.4985, 0.0557], ["Ga", 0.0005, 0.8337, 0.0559], ["Ga", 0.0016, 0.3322, 0.0551], ["N", 0.0, 0.5, 0.069], ["N", 0.1667, 0.8333, 0.069], ["N", 0.0, 0.0, 0.069], ["N", 0.1667, 0.3333, 0.069], ["N", 0.3333, 0.6667, 0.069], ["N", 0.3333, 0.1667, 0.069], ["N", 0.5, 0.5, 0.069], ["N", 0.6667, 0.8333, 0.069], ["N", 0.5, 0.0, 0.069], ["N", 0.6667, 0.3333, 0.069], ["N", 0.8333, 0.6667, 0.069], ["N", 0.8333, 0.1667, 0.069], ["Ga", 0.0, 0.5, 0.1106], ["Ga", 0.1667, 0.8333, 0.1106], ["Ga", 0.0, 0.0, 0.1106], ["Ga", 0.1667, 0.3333, 0.1106], ["Ga", 0.3333, 0.6667, 0.1106], ["Ga", 0.3333, 0.1667, 0.1106], ["Ga", 0.5, 0.5, 0.1106], ["Ga", 0.6667, 0.8333, 0.1106], ["Ga", 0.5, 0.0, 0.1106], ["Ga", 0.6667, 0.3333, 0.1106], ["Ga", 0.8333, 0.6667, 0.1106], ["Ga", 0.8333, 0.1667, 0.1106], ["N", 0.1667, 0.6667, 0.1243], ["N", 0.3333, 1.0, 0.1243], ["N", 0.1667, 0.1667, 0.1243], ["N", 0.3333, 0.5, 0.1243], ["N", 0.5, 0.8333, 0.1243], ["N", 0.5, 0.3333, 0.1243], ["N", 0.6667, 0.6667, 0.1243], ["N", 0.8333, 1.0, 0.1243], ["N", 0.6667, 0.1667, 0.1243], ["N", 0.8333, 0.5, 0.1243], ["N", 0.0, 0.8333, 0.1243], ["N", 1.0, 0.3333, 0.1243], ["Ga", 0.1667, 0.6667, 0.166], ["Ga", 0.3333, 1.0, 0.166], ["Ga", 0.1667, 0.1667, 0.166], ["Ga", 0.3333, 0.5, 0.166], ["Ga", 0.5, 0.8333, 0.166], ["Ga", 0.5, 0.3333, 0.166], ["Ga", 0.6667, 0.6667, 0.166], ["Ga", 0.8333, 1.0, 0.166], ["Ga", 0.6667, 0.1667, 0.166], ["Ga", 0.8333, 0.5, 0.166], ["Ga", 0.0, 0.8333, 0.166], ["Ga", 1.0, 0.3333, 0.166], ["N", 0.0, 0.5, 0.1796], ["N", 0.1667, 0.8333, 0.1796], ["N", 0.0, 0.0, 0.1796], ["N", 0.1667, 0.3333, 0.1796], ["N", 0.3333, 0.6667, 0.1796], ["N", 0.3333, 0.1667, 0.1796], ["N", 0.5, 0.5, 0.1796], ["N", 0.6667, 0.8333, 0.1796], ["N", 0.5, 0.0, 0.1796], ["N", 0.6667, 0.3333, 0.1796], ["N", 0.8333, 0.6667, 0.1796], ["N", 0.8333, 0.1667, 0.1796], ["Ga", 0.0, 0.5, 0.2213], ["Ga", 0.1667, 0.8333, 0.2213], ["Ga", 0.0, 0.0, 0.2213], ["Ga", 0.1667, 0.3333, 0.2213], ["Ga", 0.3333, 0.6667, 0.2213], ["Ga", 0.3333, 0.1667, 0.2213], ["Ga", 0.5, 0.5, 0.2213], ["Ga", 0.6667, 0.8333, 0.2213], ["Ga", 0.5, 0.0, 0.2213], ["Ga", 0.6667, 0.3333, 0.2213], ["Ga", 0.8333, 0.6667, 0.2213], ["Ga", 0.8333, 0.1667, 0.2213], ["N", 0.1667, 0.6667, 0.2349], ["N", 0.3333, 1.0, 0.2349], ["N", 0.1667, 0.1667, 0.2349], ["N", 0.3333, 0.5, 0.2349], ["N", 0.5, 0.8333, 0.2349], ["N", 0.5, 0.3333, 0.2349], ["N", 0.6667, 0.6667, 0.2349], ["N", 0.8333, 1.0, 0.2349], ["N", 0.6667, 0.1667, 0.2349], ["N", 0.8333, 0.5, 0.2349], ["N", 0.0, 0.8333, 0.2349], ["N", 1.0, 0.3333, 0.2349], ["H", 0.3333, 1.0, 0.2566], ["H", 0.1667, 0.1667, 0.2566], ["H", 0.3333, 0.5, 0.2566], ["H", 0.5, 0.8333, 0.2566], ["H", 0.6667, 0.6667, 0.2566], ["H", 0.6667, 0.1667, 0.2566], ["H", 0.8333, 0.5, 0.2566], ["H", 0.0, 0.8333, 0.2566], ["H", 1.0, 0.3333, 0.2566], ["In", 0.3916, 0.1409, 0.7088], ["In", 0.3387, 0.6085, 0.6769], ["Al", 0.5392, 0.3822, 0.8352], ["O", 0.679, 0.2989, 0.9599], ["Al", 0.3212, 0.3459, 0.6508], ["O", 0.0908, 0.0301, 0.7969], ["O", 0.3018, 0.5979, 0.8047], ["O", 0.2407, 0.8803, 0.8021], ["O", 0.682, 0.5889, 0.76], ["O", 0.5886, 0.0889, 0.9108], ["N", 0.978, 0.7799, 0.8531], ["O", 0.9229, 0.0423, 0.6889], ["O", 0.2561, 0.1008, 0.8429], ["Al", 0.0064, 0.3242, 0.6516], ["Al", 0.2871, 0.4526, 0.8225], ["Al", 0.5281, 0.9562, 0.8839], ["In", 0.6516, 0.9331, 0.8248], ["O", 0.545, 0.2429, 0.8527], ["O", 0.4709, 0.5021, 0.637], ["O", 0.8801, 0.5042, 0.7045], ["In", 0.5306, 0.6447, 0.8846], ["N", 0.4871, 0.012, 0.6366], ["In", 0.9411, 0.3846, 0.768], ["N", 0.0873, 0.936, 0.9103], ["In", 0.6488, 0.9562, 0.9386], ["O", 0.2061, 0.3565, 0.9581], ["O", 0.5852, 0.49, 0.8656], ["O", 0.1287, 0.4794, 0.9093], ["Al", 0.6989, 0.2569, 0.8017], ["O", 0.9583, 0.5631, 0.7922], ["O", 0.5379, 0.3003, 0.9139], ["O", 0.8783, 0.158, 0.637], ["O", 0.8577, 0.3183, 0.9104], ["O", 0.6543, 0.3241, 0.6339], ["Al", 0.9869, 0.6468, 0.95], ["In", 0.9206, 0.5733, 0.8353], ["In", 0.6761, 0.675, 0.6595], ["N", 0.1182, 0.4933, 0.74], ["O", 0.3478, 0.4477, 0.761], ["In", 0.0223, 0.0898, 0.9228], ["O", 0.8127, 0.4524, 0.8719], ["In", 0.8506, 0.6381, 0.7315], ["Al", 0.5269, 0.161, 0.9394], ["O", 0.6823, 0.8116, 0.9621], ["O", 0.8212, 0.7705, 0.7026], ["N", 0.9865, 0.3169, 0.6901], ["O", 0.0242, 0.9977, 0.637], ["O", 0.8382, 0.6605, 0.9618], ["Al", 0.8813, 0.1555, 0.7092], ["N", 0.5868, 0.0604, 0.8016], ["N", 0.0644, 0.7972, 0.7414], ["O", 0.5422, 0.7458, 0.7638], ["O", 0.9427, 0.2076, 0.7458], ["Al", 0.8804, 0.0077, 0.6519], ["In", 0.8012, 0.4722, 0.6618], ["O", 0.531, 0.8227, 0.9044], ["N", 0.3352, 0.1855, 0.6394], ["O", 0.8306, 0.0441, 0.9099], ["O", 0.1905, 0.8603, 0.6354], ["O", 0.1666, 0.342, 0.6363], ["O", 0.0797, 0.5719, 0.8593], ["O", 0.9644, 0.4498, 0.6377], ["O", 0.8801, 0.057, 0.8182], ["O", 0.9862, 0.2638, 0.8679], ["In", 0.1458, 0.7134, 0.776], ["O", 0.558, 0.1811, 0.6829], ["N", 0.381, 0.995, 0.7395], ["O", 0.9698, 0.4858, 0.9624], ["O", 0.8287, 0.6465, 0.6379], ["In", 0.3756, 0.3291, 0.933], ["In", 0.6785, 0.8327, 0.7205], ["In", 0.9664, 0.073, 0.7711], ["In", 0.2935, 0.6964, 0.8485], ["O", 0.3082, 0.6533, 0.9604], ["O", 0.1345, 0.1201, 0.74], ["Al", 0.9791, 0.4886, 0.8924], ["In", 0.0274, 0.9428, 0.7103], ["In", 0.4119, 0.0431, 0.8262], ["O", 0.6882, 0.0585, 0.863], ["O", 0.725, 0.7811, 0.8116], ["N", 0.7001, 0.8654, 0.6438], ["N", 0.3447, 0.1346, 0.9545], ["Al", 0.1833, 0.0075, 0.6505], ["O", 0.7059, 0.681, 0.9114], ["O", 0.6477, 0.3895, 0.8065], ["N", 0.3619, 0.9055, 0.8635], ["O", 0.3758, 0.5055, 0.9132], ["O", 0.5348, 0.5056, 0.9609], ["O", 0.518, 0.0113, 0.9614], ["O", 0.2812, 0.4892, 0.8584], ["Al", 0.0292, 0.4845, 0.7047], ["O", 0.3647, 0.1843, 0.7884], ["O", 0.5285, 0.6515, 0.7005], ["Al", 0.6293, 0.3633, 0.882], ["In", 0.5057, 0.3862, 0.7708], ["O", 0.7224, 0.2775, 0.7637], ["Al", 0.6827, 0.6598, 0.9486], ["O", 0.8389, 0.1672, 0.9613], ["Al", 0.3656, 0.6132, 0.7681], ["O", 0.4752, 0.3385, 0.7275], ["Al", 0.3338, 0.8425, 0.648], ["N", 0.3174, 0.4007, 0.6883], ["Al", 0.1728, 0.3794, 0.886], ["Al", 0.9666, 0.2333, 0.8306], ["O", 0.1609, 0.6262, 0.6866], ["Al", 0.2544, 0.5155, 0.9378], ["O", 0.8754, 0.3039, 0.8126], ["Al", 0.5027, 0.182, 0.6478], ["O", 0.9757, 0.6221, 0.9136], ["In", 0.6044, 0.0078, 0.6728], ["N", 0.6904, 0.0285, 0.7152], ["O", 0.134, 0.8072, 0.962], ["O", 0.5108, 0.7573, 0.8489], ["Al", 0.1704, 0.9708, 0.9464], ["O", 0.3295, 0.6885, 0.6359], ["In", 0.584, 0.058, 0.7533], ["In", 0.9015, 0.7475, 0.8955], ["N", 0.2381, 0.6383, 0.7467], ["In", 0.1895, 0.3366, 0.7269], ["In", 0.932, 0.8939, 0.8257], ["In", 0.1941, 0.9417, 0.873], ["Al", 0.2414, 0.1895, 0.8136], ["Al", 0.6898, 0.7383, 0.776], ["O", 0.8209, 0.88, 0.7561], ["O", 0.1366, 0.2845, 0.8157], ["In", 0.2411, 0.8103, 0.7135], ["Al", 0.8179, 0.1683, 0.8884], ["O", 0.3975, 0.3826, 0.8185], ["N", 0.2077, 0.9829, 0.688], ["O", 0.1908, 0.246, 0.9021], ["O", 0.4021, 0.8366, 0.6828], ["In", 0.2256, 0.0006, 0.7657], ["Al", 0.8403, 0.3168, 0.9477], ["O", 0.0422, 0.0087, 0.9618], ["O", 0.6402, 0.4971, 0.6825], ["Al", 0.4978, 0.4707, 0.703]]}, "structure_after_r2scan": {"lattice_angstrom": [[9.567, 5.524, 0.0], [-9.567, 5.524, 0.0], [0.0, 0.0, 46.949]], "sites_fractional": [["Ga", 0.995, 0.4989, 0.5982], ["Ga", 0.167, 0.8361, 0.5957], ["Ga", 0.0017, 0.0003, 0.5962], ["Ga", 0.1641, 0.336, 0.5958], ["Ga", 0.3332, 0.6677, 0.5976], ["Ga", 0.3333, 0.1727, 0.5974], ["Ga", 0.4977, 0.5028, 0.598], ["Ga", 0.668, 0.8379, 0.6019], ["Ga", 0.5015, 0.0035, 0.5978], ["Ga", 0.6678, 0.3362, 0.5954], ["Ga", 0.8317, 0.6654, 0.5989], ["Ga", 0.8353, 0.1661, 0.5968], ["N", 0.1636, 0.6659, 0.5845], ["N", 0.3339, 0.0053, 0.5831], ["N", 0.1657, 0.1693, 0.5834], ["N", 0.3311, 0.5021, 0.5834], ["N", 0.5024, 0.8355, 0.5848], ["N", 0.4998, 0.3374, 0.5833], ["N", 0.6661, 0.6702, 0.5856], ["N", 0.834, 0.9991, 0.5841], ["N", 0.6701, 0.168, 0.5838], ["N", 0.8335, 0.5027, 0.5834], ["N", 0.9979, 0.832, 0.584], ["N", 0.9982, 0.3348, 0.5833], ["Ga", 0.1662, 0.666, 0.5426], ["Ga", 0.334, 0.0012, 0.5421], ["Ga", 0.1669, 0.167, 0.542], ["Ga", 0.3335, 0.5007, 0.5421], ["Ga", 0.5013, 0.8338, 0.5431], ["Ga", 0.4996, 0.3341, 0.5421], ["Ga", 0.6667, 0.6678, 0.5435], ["Ga", 0.8325, 0.999, 0.5426], ["Ga", 0.667, 0.1663, 0.5422], ["Ga", 0.8339, 0.501, 0.5422], ["Ga", 0.9992, 0.8325, 0.5423], ["Ga", 0.9996, 0.3336, 0.542], ["N", 0.0, 0.5, 0.5287], ["N", 0.1667, 0.8333, 0.5287], ["N", 0.0, 0.0, 0.5287], ["N", 0.1667, 0.3333, 0.5287], ["N", 0.3333, 0.6667, 0.5287], ["N", 0.3333, 0.1667, 0.5287], ["N", 0.5, 0.5, 0.5287], ["N", 0.6667, 0.8333, 0.5287], ["N", 0.5, 0.0, 0.5287], ["N", 0.6667, 0.3333, 0.5287], ["N", 0.8333, 0.6667, 0.5287], ["N", 0.8333, 0.1667, 0.5287], ["Ga", 0.0, 0.5, 0.487], ["Ga", 0.1667, 0.8333, 0.487], ["Ga", 0.0, 0.0, 0.487], ["Ga", 0.1667, 0.3333, 0.487], ["Ga", 0.3333, 0.6667, 0.487], ["Ga", 0.3333, 0.1667, 0.487], ["Ga", 0.5, 0.5, 0.487], ["Ga", 0.6667, 0.8333, 0.487], ["Ga", 0.5, 0.0, 0.487], ["Ga", 0.6667, 0.3333, 0.487], ["Ga", 0.8333, 0.6667, 0.487], ["Ga", 0.8333, 0.1667, 0.487], ["N", 0.1667, 0.6667, 0.4733], ["N", 0.3333, 1.0, 0.4733], ["N", 0.1667, 0.1667, 0.4733], ["N", 0.3333, 0.5, 0.4733], ["N", 0.5, 0.8333, 0.4733], ["N", 0.5, 0.3333, 0.4733], ["N", 0.6667, 0.6667, 0.4733], ["N", 0.8333, 1.0, 0.4733], ["N", 0.6667, 0.1667, 0.4733], ["N", 0.8333, 0.5, 0.4733], ["N", 0.0, 0.8333, 0.4733], ["N", 1.0, 0.3333, 0.4733], ["Ga", 0.1667, 0.6667, 0.4317], ["Ga", 0.3333, 1.0, 0.4317], ["Ga", 0.1667, 0.1667, 0.4317], ["Ga", 0.3333, 0.5, 0.4317], ["Ga", 0.5, 0.8333, 0.4317], ["Ga", 0.5, 0.3333, 0.4317], ["Ga", 0.6667, 0.6667, 0.4317], ["Ga", 0.8333, 1.0, 0.4317], ["Ga", 0.6667, 0.1667, 0.4317], ["Ga", 0.8333, 0.5, 0.4317], ["Ga", 0.0, 0.8333, 0.4317], ["Ga", 1.0, 0.3333, 0.4317], ["N", 0.0, 0.5, 0.418], ["N", 0.1667, 0.8333, 0.418], ["N", 0.0, 0.0, 0.418], ["N", 0.1667, 0.3333, 0.418], ["N", 0.3333, 0.6667, 0.418], ["N", 0.3333, 0.1667, 0.418], ["N", 0.5, 0.5, 0.418], ["N", 0.6667, 0.8333, 0.418], ["N", 0.5, 0.0, 0.418], ["N", 0.6667, 0.3333, 0.418], ["N", 0.8333, 0.6667, 0.418], ["N", 0.8333, 0.1667, 0.418], ["Ga", 0.0, 0.5, 0.3763], ["Ga", 0.1667, 0.8333, 0.3763], ["Ga", 0.0, 0.0, 0.3763], ["Ga", 0.1667, 0.3333, 0.3763], ["Ga", 0.3333, 0.6667, 0.3763], ["Ga", 0.3333, 0.1667, 0.3763], ["Ga", 0.5, 0.5, 0.3763], ["Ga", 0.6667, 0.8333, 0.3763], ["Ga", 0.5, 0.0, 0.3763], ["Ga", 0.6667, 0.3333, 0.3763], ["Ga", 0.8333, 0.6667, 0.3763], ["Ga", 0.8333, 0.1667, 0.3763], ["N", 0.1667, 0.6667, 0.3627], ["N", 0.3333, 1.0, 0.3627], ["N", 0.1667, 0.1667, 0.3627], ["N", 0.3333, 0.5, 0.3627], ["N", 0.5, 0.8333, 0.3627], ["N", 0.5, 0.3333, 0.3627], ["N", 0.6667, 0.6667, 0.3627], ["N", 0.8333, 1.0, 0.3627], ["N", 0.6667, 0.1667, 0.3627], ["N", 0.8333, 0.5, 0.3627], ["N", 0.0, 0.8333, 0.3627], ["N", 1.0, 0.3333, 0.3627], ["H", 0.3333, 1.0, 0.341], ["H", 0.1667, 0.1667, 0.341], ["H", 0.3333, 0.5, 0.341], ["H", 0.5, 0.8333, 0.341], ["H", 0.6667, 0.6667, 0.341], ["H", 0.6667, 0.1667, 0.341], ["H", 0.8333, 0.5, 0.341], ["H", 0.0, 0.8333, 0.341], ["H", 1.0, 0.3333, 0.341], ["Ga", 0.9991, 0.4959, 0.0024], ["Ga", 0.1654, 0.8288, 0.0019], ["Ga", 0.0032, 0.0025, 0.0007], ["Ga", 0.1731, 0.3362, 0.9977], ["Ga", 0.332, 0.6645, 0.9983], ["Ga", 0.3342, 0.1615, 0.9962], ["Ga", 0.5006, 0.4971, 0.0002], ["Ga", 0.6668, 0.8303, 0.0016], ["Ga", 0.5007, 0.9994, 0.0001], ["Ga", 0.6658, 0.3283, 0.9998], ["Ga", 0.8332, 0.6659, 0.0027], ["Ga", 0.8337, 0.1644, 0.0007], ["N", 0.1651, 0.6633, 0.0143], ["N", 0.3319, 0.9969, 0.0133], ["N", 0.1727, 0.17, 0.0127], ["N", 0.3365, 0.5008, 0.0134], ["N", 0.4992, 0.8311, 0.0131], ["N", 0.4986, 0.3276, 0.0124], ["N", 0.6664, 0.664, 0.0147], ["N", 0.8347, 0.9986, 0.0137], ["N", 0.6679, 0.1649, 0.0147], ["N", 0.8307, 0.4966, 0.0143], ["N", 0.9999, 0.8335, 0.0146], ["N", 0.0042, 0.3315, 0.0133], ["Ga", 0.1672, 0.6665, 0.0556], ["Ga", 0.3336, 0.0007, 0.0549], ["Ga", 0.1689, 0.1684, 0.0544], ["Ga", 0.3334, 0.5001, 0.0547], ["Ga", 0.4991, 0.8329, 0.0549], ["Ga", 0.4993, 0.3318, 0.0545], ["Ga", 0.666, 0.6659, 0.0559], ["Ga", 0.8338, 0.0001, 0.0553], ["Ga", 0.6668, 0.1665, 0.0555], ["Ga", 0.8323, 0.4989, 0.0557], ["Ga", 0.0002, 0.8339, 0.0558], ["Ga", 0.0014, 0.3327, 0.0551], ["N", 0.0, 0.5, 0.069], ["N", 0.1667, 0.8333, 0.069], ["N", 0.0, 0.0, 0.069], ["N", 0.1667, 0.3333, 0.069], ["N", 0.3333, 0.6667, 0.069], ["N", 0.3333, 0.1667, 0.069], ["N", 0.5, 0.5, 0.069], ["N", 0.6667, 0.8333, 0.069], ["N", 0.5, 0.0, 0.069], ["N", 0.6667, 0.3333, 0.069], ["N", 0.8333, 0.6667, 0.069], ["N", 0.8333, 0.1667, 0.069], ["Ga", 0.0, 0.5, 0.1106], ["Ga", 0.1667, 0.8333, 0.1106], ["Ga", 0.0, 0.0, 0.1106], ["Ga", 0.1667, 0.3333, 0.1106], ["Ga", 0.3333, 0.6667, 0.1106], ["Ga", 0.3333, 0.1667, 0.1106], ["Ga", 0.5, 0.5, 0.1106], ["Ga", 0.6667, 0.8333, 0.1106], ["Ga", 0.5, 0.0, 0.1106], ["Ga", 0.6667, 0.3333, 0.1106], ["Ga", 0.8333, 0.6667, 0.1106], ["Ga", 0.8333, 0.1667, 0.1106], ["N", 0.1667, 0.6667, 0.1243], ["N", 0.3333, 1.0, 0.1243], ["N", 0.1667, 0.1667, 0.1243], ["N", 0.3333, 0.5, 0.1243], ["N", 0.5, 0.8333, 0.1243], ["N", 0.5, 0.3333, 0.1243], ["N", 0.6667, 0.6667, 0.1243], ["N", 0.8333, 1.0, 0.1243], ["N", 0.6667, 0.1667, 0.1243], ["N", 0.8333, 0.5, 0.1243], ["N", 0.0, 0.8333, 0.1243], ["N", 1.0, 0.3333, 0.1243], ["Ga", 0.1667, 0.6667, 0.166], ["Ga", 0.3333, 1.0, 0.166], ["Ga", 0.1667, 0.1667, 0.166], ["Ga", 0.3333, 0.5, 0.166], ["Ga", 0.5, 0.8333, 0.166], ["Ga", 0.5, 0.3333, 0.166], ["Ga", 0.6667, 0.6667, 0.166], ["Ga", 0.8333, 1.0, 0.166], ["Ga", 0.6667, 0.1667, 0.166], ["Ga", 0.8333, 0.5, 0.166], ["Ga", 0.0, 0.8333, 0.166], ["Ga", 1.0, 0.3333, 0.166], ["N", 0.0, 0.5, 0.1796], ["N", 0.1667, 0.8333, 0.1796], ["N", 0.0, 0.0, 0.1796], ["N", 0.1667, 0.3333, 0.1796], ["N", 0.3333, 0.6667, 0.1796], ["N", 0.3333, 0.1667, 0.1796], ["N", 0.5, 0.5, 0.1796], ["N", 0.6667, 0.8333, 0.1796], ["N", 0.5, 0.0, 0.1796], ["N", 0.6667, 0.3333, 0.1796], ["N", 0.8333, 0.6667, 0.1796], ["N", 0.8333, 0.1667, 0.1796], ["Ga", 0.0, 0.5, 0.2213], ["Ga", 0.1667, 0.8333, 0.2213], ["Ga", 0.0, 0.0, 0.2213], ["Ga", 0.1667, 0.3333, 0.2213], ["Ga", 0.3333, 0.6667, 0.2213], ["Ga", 0.3333, 0.1667, 0.2213], ["Ga", 0.5, 0.5, 0.2213], ["Ga", 0.6667, 0.8333, 0.2213], ["Ga", 0.5, 0.0, 0.2213], ["Ga", 0.6667, 0.3333, 0.2213], ["Ga", 0.8333, 0.6667, 0.2213], ["Ga", 0.8333, 0.1667, 0.2213], ["N", 0.1667, 0.6667, 0.2349], ["N", 0.3333, 1.0, 0.2349], ["N", 0.1667, 0.1667, 0.2349], ["N", 0.3333, 0.5, 0.2349], ["N", 0.5, 0.8333, 0.2349], ["N", 0.5, 0.3333, 0.2349], ["N", 0.6667, 0.6667, 0.2349], ["N", 0.8333, 1.0, 0.2349], ["N", 0.6667, 0.1667, 0.2349], ["N", 0.8333, 0.5, 0.2349], ["N", 0.0, 0.8333, 0.2349], ["N", 1.0, 0.3333, 0.2349], ["H", 0.3333, 1.0, 0.2566], ["H", 0.1667, 0.1667, 0.2566], ["H", 0.3333, 0.5, 0.2566], ["H", 0.5, 0.8333, 0.2566], ["H", 0.6667, 0.6667, 0.2566], ["H", 0.6667, 0.1667, 0.2566], ["H", 0.8333, 0.5, 0.2566], ["H", 0.0, 0.8333, 0.2566], ["H", 1.0, 0.3333, 0.2566], ["In", 0.3804, 0.1448, 0.7102], ["In", 0.3304, 0.6107, 0.6781], ["Al", 0.5286, 0.3904, 0.8356], ["O", 0.6734, 0.3026, 0.9603], ["Al", 0.3145, 0.3488, 0.6512], ["O", 0.0788, 0.037, 0.7975], ["O", 0.2888, 0.6035, 0.805], ["O", 0.2317, 0.886, 0.8032], ["O", 0.6699, 0.5947, 0.7606], ["O", 0.5844, 0.0963, 0.9112], ["N", 0.9698, 0.7856, 0.8535], ["O", 0.9175, 0.0486, 0.6888], ["O", 0.2459, 0.1089, 0.8435], ["Al", 0.9982, 0.3268, 0.6514], ["Al", 0.2756, 0.4598, 0.8234], ["Al", 0.5174, 0.9621, 0.8842], ["In", 0.6394, 0.9379, 0.8251], ["O", 0.5345, 0.2516, 0.8532], ["O", 0.4635, 0.5008, 0.6366], ["O", 0.8749, 0.5154, 0.7051], ["In", 0.5193, 0.6494, 0.8847], ["N", 0.4811, 0.0147, 0.6374], ["In", 0.93, 0.3924, 0.7678], ["N", 0.0774, 0.9407, 0.9108], ["In", 0.6406, 0.9572, 0.9384], ["O", 0.1997, 0.3599, 0.9584], ["O", 0.5749, 0.4974, 0.8661], ["O", 0.1199, 0.4836, 0.9096], ["Al", 0.6885, 0.264, 0.8022], ["O", 0.9464, 0.5704, 0.7918], ["O", 0.5305, 0.306, 0.9143], ["O", 0.8742, 0.1596, 0.6364], ["O", 0.8496, 0.3237, 0.9108], ["O", 0.6489, 0.324, 0.6342], ["Al", 0.9807, 0.651, 0.9499], ["In", 0.9094, 0.5781, 0.8354], ["In", 0.6774, 0.6812, 0.6612], ["N", 0.1119, 0.4993, 0.7399], ["O", 0.34, 0.4556, 0.7616], ["In", 0.0127, 0.0923, 0.923], ["O", 0.8029, 0.4589, 0.8727], ["In", 0.8441, 0.6441, 0.7339], ["Al", 0.5212, 0.1667, 0.9395], ["O", 0.6753, 0.8137, 0.9622], ["O", 0.812, 0.7725, 0.7031], ["N", 0.9688, 0.3213, 0.6893], ["O", 0.0194, 0.0007, 0.6369], ["O", 0.8317, 0.6634, 0.962], ["Al", 0.8735, 0.1607, 0.7092], ["N", 0.5755, 0.0673, 0.8025], ["N", 0.0575, 0.8049, 0.7423], ["O", 0.5328, 0.754, 0.7646], ["O", 0.9403, 0.2185, 0.7451], ["Al", 0.8744, 0.01, 0.6522], ["In", 0.7937, 0.4715, 0.663], ["O", 0.5197, 0.8274, 0.9047], ["N", 0.328, 0.1872, 0.6393], ["O", 0.8212, 0.0481, 0.91], ["O", 0.186, 0.8633, 0.6355], ["O", 0.1592, 0.3429, 0.6362], ["O", 0.0685, 0.5756, 0.8597], ["O", 0.9582, 0.4512, 0.6367], ["O", 0.8681, 0.0645, 0.8186], ["O", 0.9738, 0.2685, 0.8684], ["In", 0.1384, 0.7181, 0.777], ["O", 0.5466, 0.1864, 0.6837], ["N", 0.3715, 0.9988, 0.7405], ["O", 0.9639, 0.49, 0.9626], ["O", 0.8232, 0.6447, 0.6379], ["In", 0.367, 0.3327, 0.9328], ["In", 0.6682, 0.835, 0.7217], ["In", 0.9522, 0.0789, 0.7718], ["In", 0.2814, 0.7041, 0.8496], ["O", 0.3021, 0.6561, 0.9606], ["O", 0.1245, 0.1242, 0.7404], ["Al", 0.9691, 0.4934, 0.8927], ["In", 0.019, 0.9468, 0.7112], ["In", 0.4022, 0.0515, 0.8271], ["O", 0.6769, 0.0631, 0.8634], ["O", 0.7133, 0.7867, 0.8128], ["N", 0.7003, 0.8639, 0.6427], ["N", 0.3384, 0.1383, 0.9546], ["Al", 0.1766, 0.0092, 0.651], ["O", 0.6964, 0.6853, 0.9117], ["O", 0.6362, 0.3958, 0.8068], ["N", 0.3514, 0.9134, 0.8644], ["O", 0.3711, 0.5115, 0.9142], ["O", 0.5296, 0.5075, 0.9612], ["O", 0.5133, 0.0156, 0.9615], ["O", 0.27, 0.4949, 0.8593], ["Al", 0.0206, 0.4901, 0.7047], ["O", 0.3523, 0.1914, 0.7889], ["O", 0.5209, 0.6541, 0.7008], ["Al", 0.6199, 0.371, 0.8823], ["In", 0.4961, 0.3918, 0.7713], ["O", 0.7117, 0.2826, 0.764], ["Al", 0.6754, 0.6619, 0.9486], ["O", 0.8357, 0.1729, 0.9615], ["Al", 0.3563, 0.6202, 0.7688], ["O", 0.466, 0.3437, 0.7281], ["Al", 0.3273, 0.8443, 0.6492], ["N", 0.3078, 0.4025, 0.6886], ["Al", 0.1567, 0.3805, 0.8857], ["Al", 0.9541, 0.24, 0.831], ["O", 0.1531, 0.6304, 0.6863], ["Al", 0.2462, 0.5182, 0.9378], ["O", 0.865, 0.3137, 0.8133], ["Al", 0.4952, 0.1854, 0.6485], ["O", 0.9687, 0.6279, 0.9138], ["In", 0.5954, 0.0177, 0.6753], ["N", 0.6835, 0.0327, 0.7164], ["O", 0.1275, 0.811, 0.9621], ["O", 0.4974, 0.7623, 0.8495], ["Al", 0.1632, 0.9749, 0.9464], ["O", 0.3256, 0.6922, 0.6364], ["In", 0.5745, 0.0609, 0.7546], ["In", 0.891, 0.7507, 0.8955], ["N", 0.2306, 0.6455, 0.7463], ["In", 0.1836, 0.341, 0.7285], ["In", 0.9212, 0.9022, 0.8269], ["In", 0.1808, 0.9464, 0.8728], ["Al", 0.2289, 0.1958, 0.8142], ["Al", 0.6792, 0.7436, 0.7772], ["O", 0.8123, 0.8822, 0.7568], ["O", 0.1255, 0.2915, 0.8168], ["In", 0.232, 0.8141, 0.7146], ["Al", 0.804, 0.1719, 0.889], ["O", 0.3865, 0.3908, 0.8191], ["N", 0.1991, 0.9853, 0.6884], ["O", 0.18, 0.2517, 0.9025], ["O", 0.3951, 0.8403, 0.6838], ["In", 0.2145, 0.0058, 0.7669], ["Al", 0.8346, 0.3212, 0.9479], ["O", 0.0357, 0.0121, 0.9622], ["O", 0.6285, 0.4956, 0.6819], ["Al", 0.4898, 0.4737, 0.7033]]}, "definitions": "The barrier for holes is the channel's valence edge less the insulator's, and that for electrons is the insulator's conduction edge less the channel's. By our own rule, the glass's valence edge passes over one filled level for every 20 anions, which in oxides usually puts it 0.2 to 0.7 eV under the highest, and with nitrogen can put it further. Its conduction edge passes over up to as many empty levels that are spread over fewer than ten atoms.", "run_times": ["r²SCAN and HSE06 on the channel's crystal (4 atoms): 11 s on 16 vCPUs (Intel Xeon).", "melt, quench and vibrations of the glass with PET-MAD, 6 runs (123 atoms): 1,478 to 2,687 s each on 4 vCPUs (AMD EPYC, Intel Xeon).", "r²SCAN relaxation of the glass in the DFT code, 6 runs (123 atoms): 149 to 577 s each on 16 vCPUs (Intel Xeon).", "levels of the glass in the DFT code, once with HSE06 and twice with dielectric-dependent PBE0, 6 runs (123 atoms): 332 to 1,679 s each on 16 vCPUs (Intel Xeon).", "melt and quench of the insulator on the channel with PET-MAD, 10 runs (304 atoms): 1,316 to 3,670 s each on 16 vCPUs (AMD EPYC).", "r²SCAN relaxation of the stack in the DFT code, 10 runs (394 atoms): 278 to 1,284 s each on 16 vCPUs (Intel Xeon)."]}